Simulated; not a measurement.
{"formula": "Mg14NiMnO16", "space_group": "P4/mmm", "property": "altermagnetism and spin splitting", "method": {"name": "r²SCAN+U (U = 2.4 eV on Ni and 1.7 eV on Mn)", "program": "dft", "known_error": "Its classing of a given order agreed with a second analysis for all 137 antiferromagnets in our tests, so it is as sure as the calculated order and structure."}, "notes": ["In the calculated order, spins are opposed in all of the Mn–Mn pairs at 4.22 Å and in all of the Ni–Ni pairs at 4.22 Å. The real crystal's pattern can be another.", "The remaining notes are on the crystal's structure and ground state.", "In our tests on oxides, the gap in r²SCAN with a U missed measured ones by 0.5 eV on average, and was about as often too wide as too narrow.", "r²SCAN+U can choose the wrong magnetic order, or give one to a crystal that really has none."], "caution": "The crystal's structure or ground state is in some doubt; see the notes after the results.", "values": {"is_altermagnet": false, "largest_spin_moment_within_a_sphere_μB": 4.14}, "structure": {"cell": {"a": 8.443, "c": 4.223}, "sites": [["Mg", "2e", 0, 0.5, 0.5], ["Mg", "4k", 0.2483, 0.2483, 0.5], ["Mg", "4l", 0.2487, 0, 0], ["Mg", "4n", 0.2476, 0.5, 0], ["Ni", "1b", 0, 0, 0.5], ["Mn", "1d", 0.5, 0.5, 0.5], ["O", "1a", 0, 0, 0], ["O", "1c", 0.5, 0.5, 0], ["O", "2f", 0, 0.5, 0], ["O", "4j", 0.2499, 0.2499, 0], ["O", "4m", 0.2499, 0, 0.5], ["O", "4o", 0.2423, 0.5, 0.5]], "relaxed_in": "r²SCAN+U (U = 2.4 eV on Ni and 1.7 eV on Mn)", "starting_structure": "a calculated one from the Materials Project"}, "ground_state": {"method": "r²SCAN+U", "program": "dft", "energy_above_hull_meV_per_atom": 9, "magnetic_order": "antiferromagnetic"}, "notes_on_the_results": {"notes": ["It isn't an altermagnet, since a translation takes one spin's atoms to the other's, which makes the two spins' bands the same at every k-point. None of the orders that were searched is one.", "The remaining notes are on the crystal's structure and ground state.", "The lowest calculated mixture of competing phases rests on the fitted energy of Ni, with which that metal's compounds are usually off by 0.1 eV for each of its atoms, and seldom by over 0.3. Alloys and other metal-rich compounds of Ni are left out in r²SCAN+U, and one of them might lower the mixture."]}}